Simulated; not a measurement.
{"formula": "CdP2", "space_group": "P2_1/c", "property": "electric field gradients and quadrupole couplings", "method": {"name": "r²SCAN", "program": "dft", "known_error": "In our tests on 74 crystals, 83 quadrupole couplings of various elements lay typically 10% from the measured ones, and within 25% four times in five, though small ones can be far off."}, "notes": ["The gradients are for atoms at rest. Vzz is the tensor's principal value of largest size. A site's number counts its element's sites in the structure's order."], "caution": "Some of these results are doubtful; see the notes after them.", "values": {"sites": {"Cd1": {"Vzz_1e21_V_per_m2": 3.59, "asymmetry": 0.87, "Vzz_axis": "at 80° to its shortest bond (to P)"}, "Cd2": {"Vzz_1e21_V_per_m2": -6.21, "asymmetry": 0.58, "Vzz_axis": "at 16° to its shortest bond (to P)"}, "P1": {"Vzz_1e21_V_per_m2": -10.2, "asymmetry": 0.65}, "P2": {"Vzz_1e21_V_per_m2": -8.21, "asymmetry": 0.81}, "P3": {"Vzz_1e21_V_per_m2": -8.22, "asymmetry": 0.82}, "P4": {"Vzz_1e21_V_per_m2": -8.4, "asymmetry": 0.77}}}, "structure": {"cell": {"a": 9.502, "b": 7.631, "c": 7.954, "beta": 102.09}, "sites": [["Cd", "4e", 0.0749, 0.244, 0.3922], ["Cd", "4e", 0.3971, 0.5945, 0.2268], ["P", "4e", 0.0956, 0.7427, 0.8998], ["P", "4e", 0.2342, 0.5245, 0.4498], ["P", "4e", 0.244, 0.5213, 0.9183], ["P", "4e", 0.3635, 0.5672, 0.712]], "relaxed_in": "r²SCAN", "starting_structure": "a guess, made by putting other elements into another crystal's structure, and relaxing or resizing it with learned potentials"}, "ground_state": {"method": "r²SCAN", "program": "dft", "energy_above_hull_meV_per_atom": 10, "magnetic_order": "none"}, "notes_on_the_results": {"notes": ["Where the asymmetry is near 1, Vzz's sign and axis say little.", "The remaining notes are on the crystal's structure and ground state.", "The crystal lies 10 meV per atom above another structure of this formula, one from the Materials Project in space group P4_12_12.", "At its size, the gap in r²SCAN is typically 20 to 40% too narrow, by our tests, and can be under half the real one."]}, "run_times": {"this_property": ["r²SCAN single point with electric field gradients (24 atoms, 72 k-points): 17 s on 16 vCPUs (AMD EPYC)."]}}